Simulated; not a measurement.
{"formula": "Ba3Sn2P4", "space_group": "P2_1/c", "property": "vacancy", "of": {"defect": "Sn vacancy", "site": ["Sn", "4e", 0.3158, 0.7421, 0.8919], "ends_as": "P on Sn's site beside a vacancy of P", "charge": 0}, "method": {"name": "r²SCAN+rVV10 supercell, relaxed in a fixed cell", "program": "dft", "known_error": "In 25 pure metals the vacancy's energy was 0.3 eV from the measured one on average and up to 1.1 eV off, and five vacancies other than O's in compounds with a gap were 0.2 to 1.1 eV too low; no alloy or metallic compound was checked, and of magnetic compounds only two oxides, whose O vacancies were 0.3 and 0.9 eV too high."}, "notes": ["It is in a supercell of 108 atoms that repeats every 13.0 Å.", "In the compound the chemical potential of Sn is at most its element's, and wherever it is lower, the vacancy costs less by as much.", "Only the neutral defect was calculated, though in a crystal with a gap a charged one may cost less.", "An element's sites are numbered in the order in which the structure lists them.", "The values leave out spin–orbit coupling."], "caution": "The crystal's structure or ground state is in some doubt; see the notes after the results.", "values": {"formation_energy_with_its_atom_put_in_its_element_eV": 1.31, "element_as": "grey Sn (space group Fd-3m)", "change_of_net_moment_muB": 0.0}, "structure": {"cell": {"a": 7.915, "b": 19.515, "c": 7.745, "beta": 112.54}, "sites": [["Ba", "4e", 0.2082, 0.1823, 0.0068], ["Ba", "4e", 0.2604, 0.0664, 0.5129], ["Ba", "4e", 0.2633, 0.5597, 0.5092], ["Sn", "4e", 0.2098, 0.6217, 0.0214], ["Sn", "4e", 0.3158, 0.7421, 0.8919], ["P", "4e", 0.0014, 0.553, 0.7528], ["P", "4e", 0.0425, 0.682, 0.2125], ["P", "4e", 0.4933, 0.5647, 0.243], ["P", "4e", 0.4905, 0.2028, 0.7919]], "relaxed_in": "r²SCAN+rVV10", "starting_structure": "a calculated one from the Materials Project"}, "ground_state": {"method": "r²SCAN+rVV10", "program": "dft", "energy_above_hull_meV_per_atom": 0, "magnetic_order": "none"}, "notes_on_the_results": {"notes": ["Of the sites that DFT relaxed, the cheapest is Sn2. With no atom moved, it would take 4.27 eV in a run without spin, and perhaps far less with spin.", "Relaxing moves the nearest atoms: 3 P by 0.13 to 2.32 Å inwards; 1 Sn by 0.26 Å inwards. That counts only the distance from the site, and the whole move is up to 2.73 Å. One P atom moves into the empty site and leaves its own, so the defect is an antisite beside a vacancy of P. The distances that shorten by 0.4 Å or more, to under 3.6 Å, are 2 P–P from 4.31 to 2.23 Å, 1 P–Sn from 4.29 to 2.65 Å and 1 P–Sn from 4.10 to 3.59 Å.", "The crystal's gap in r²SCAN+rVV10 is 1.08 eV, and the vacancy leaves no level deep in it, and no free electrons or holes.", "A learned potential (PET-OMat) gave DFT its first guesses. It also pushed the atoms around this vacancy to look for other minima, and the lowest that it reached in that way led DFT to the form that counts. Such a search can miss a still lower one. 12 further starting structures for DFT had a new bond between two of the vacancy's anions, or one anion moved into the empty site. Those gave no clearly lower form. Also relaxed: Sn2 from a starting structure with bonded anions, 0.35 eV higher (its largest move is P's 2.56 Å and its shortest new contact is P–P at 2.26 Å); Sn1 from a pushed guess, 0.36 eV higher (its largest move is P's 2.61 Å and its shortest new contact is P–P at 2.22 Å); Sn2 from a starting structure with an anion in the empty site, 0.68 eV higher (its largest move is P's 2.64 Å and its shortest new contact is P–P at 2.26 Å); Sn1 from the undistorted crystal, 0.96 eV higher; Sn1 from a starting structure with an anion in the empty site, 1.00 eV higher; Sn1 from a starting structure with bonded anions, 1.62 eV higher; Sn2 from the undistorted crystal, 2.23 eV higher.", "The remaining notes are on the crystal's structure and ground state.", "At its size, the gap in r²SCAN+rVV10 is typically 20 to 40% too narrow, by our tests, and can be under half the real one."]}, "run_times": {"this_property": ["The learned potential PET-OMat, relaxations of a supercell with a vacancy (107 atoms, 2 defect positions): 70 s on 16 vCPUs (AMD EPYC).", "r²SCAN+rVV10 relaxation in a fixed cell, 18 runs (3 k-points): from 34 s (108 atoms, 6 steps) to 7.6 min (107 atoms, 20 steps) on 16 vCPUs, summing to 52 min.", "r²SCAN+rVV10 single point, 38 runs: from 21 s (36 atoms, 18 k-points) to 4.2 min (107 atoms, 3 k-points, spin-polarised) on 16 vCPUs, summing to 65 min.", "Together these used 32 vCPU-hours.", "Its runs, timed or not, include those on the perfect crystal, but not any shared ones behind its element's energy."]}}